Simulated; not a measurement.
{"series": "O K edges: added H atoms in amorphous In–Ga–Zn oxide (In:Ga:Zn = 10:1:1)", "what_changes": "the site", "about": "These values are gathered from the members' own records, and the series may have further members that aren't given here. A pair of members is compared in the methods that have both. The methods disagree on it if two put it in opposite orders, each by more than any stated margin, and it's otherwise too close to tell if one is within that margin. Signs are counted likewise. A percentage is null where the mean size is within the margin. Agreement between methods doesn't show that they're right.", "quantities": [{"quantity": "the edge of a hydroxyl's O at charge +1, in eV", "methods_and_checks": ["Plane-wave PAW DFT in VASP 6.6.1, with the potentials In_d, Ga_d_GW, Zn, O and H, at 450 eV, in a periodic amorphous cell of about 72 metal atoms, made self-consistent at the one k-point (¼, ¼, ¼). Each run begins with a rough one in PBEsol, which in a charged cell gives a BRMIX warning, as it starts from neutral atoms. Every run is a single point at a structure that r²SCAN relaxed in our DFT code, in a cell that a learned potential had quenched. A defect's structure is a minimum from a search about one site. It needn't be the lowest there, nor its charge the stable one. The cell has one defect for about 100 O, and a uniform background cancels any charge. Its O are matched to the perfect film's by the least movement, which also names any vacant site, and a distance from the defect is from the nearest of that site and its H. The O K edge is the absorption of X-rays by one O's 1s electron, in the dipole approximation, as the mean of three polarisations. The cell is made self-consistent, without spin, with a whole 1s electron or half of one taken from that O and from the cell, in the meta-GGA r²SCAN or LAK. With that density held, the empty levels are found at four special k-points. A line's energy is its level, plus the cost in total energy of the whole hole in the same functional, plus one constant for each method, which puts crystalline ZnO's highest peak at 537.6 eV, the median of seven published spectra, which span 1.1 eV. Lines are Gaussians, 1 eV wide at half height, and there are no vibrations or excitations of a second electron. Everything is for 528 to 548 eV. The edge is where the cross-section first reaches 0.25 Mb, the mean energy is weighted by it, and a peak is a maximum that stands out by 3% of the highest. An initial-state shift is the depth of r²SCAN's 1s level with no hole, less the mean in the perfect cell. For that, the levels of the half of the atoms that lie furthest from the defect are aligned with the perfect cell's. The O is the hydroxyl's, or at a vacancy the one within 4 Å whose level the vacancy changes most, up or down. It's compared with the O at the same site of the perfect film. A film's spectrum would be the mean over all its O. The initial-state shifts aren't corrected for the charged defect's periodic images or background. In, Ga and Zn count as bonded to O within 2.65, 2.35 and 2.5 Å, and to H within 2.45, 2.2 and 2.25, and H to O within 1.3. At three sites in r²SCAN with a whole hole, a 3×3×3 mesh in place of the four k-points changed the cross-section by 1% on average, and moved the edge and peaks by at most 0.1 eV, though a faint peak can come or go. No larger cell was tried, and no second code has repeated a spectrum. Six measured peaks of crystalline β-Ga₂O₃, In₂O₃ and Mg(OH)₂ were compared with our nearest ones. On the scale that we had fixed beforehand, from the highest peaks of ZnO and MgO, r²SCAN's with a whole hole were 1.0 eV off on average, or 30% of the peaks' spacing, which misses our bar of 15%. That matched different peaks of MgO, so after seeing the spectra we set the scale here on ZnO alone. On it the miss is 0.5 eV (15%) with a whole hole in either functional, which is no fresh test. Half a hole does as well on the oxides, but gives no separate first peak in the hydroxide. The heights weren't checked, and we found no measured spectrum of a film like these or of a defect."], "members": [{"member": "cell 1, site 130, O 118 (In2Zn)", "r²SCAN, whole hole": 533.74, "r²SCAN, half a hole": 533.73, "LAK, whole hole": 533.8}, {"member": "cell 1, site 137, O 106 (In2)", "note": "Its form leaves a lasting rearrangement of the film.", "r²SCAN, whole hole": 533.47, "r²SCAN, half a hole": 533.55, "LAK, whole hole": 533.6}, {"member": "cell 1, site 141, O 171 (In3)", "r²SCAN, whole hole": 533.32, "LAK, whole hole": 533.37}, {"member": "cell 2, site 141, O 97 (In2)", "note": "Its form leaves a lasting rearrangement of the film.", "r²SCAN, whole hole": 532.84, "r²SCAN, half a hole": 532.83, "LAK, whole hole": 532.92}, {"note": "Its form leaves a lasting rearrangement of the film."}, {"member": "cell 2, site 77, O 77 (In2Zn)", "r²SCAN, whole hole": 533.34, "r²SCAN, half a hole": 533.26, "LAK, whole hole": 533.42}, {"member": "cell 2, site 94, O 94 (In3)", "r²SCAN, half a hole": 533.74, "LAK, whole hole": 533.51}, {"member": "cell 3, site 114, O 134 (In3)", "note": "Its form leaves a lasting rearrangement of the film. Its form relaxes to another structure in HSE06.", "r²SCAN, whole hole": 532.98, "r²SCAN, half a hole": 532.93, "LAK, whole hole": 533.08}, {"member": "cell 3, site 150, O 82 (In2Zn)", "r²SCAN, whole hole": 533.26, "r²SCAN, half a hole": 533.25, "LAK, whole hole": 533.38}, {"member": "cell 3, site 85, O 85 (In3)", "r²SCAN, whole hole": 533.2, "r²SCAN, half a hole": 533.35, "LAK, whole hole": 533.24}, {"member": "cell 3, site 87, O 132 (In3)", "r²SCAN, whole hole": 533.19, "r²SCAN, half a hole": 533.12, "LAK, whole hole": 533.27}, {"member": "cell 4, site 117, O 151 (In2Zn)", "r²SCAN, whole hole": 533.6, "r²SCAN, half a hole": 533.75, "LAK, whole hole": 533.6}, {"member": "cell 4, site 123, O 121 (In3)", "r²SCAN, whole hole": 533.0, "r²SCAN, half a hole": 532.92, "LAK, whole hole": 533.06}, {"member": "cell 4, site 130, O 142 (In2)", "r²SCAN, whole hole": 533.61, "r²SCAN, half a hole": 533.74, "LAK, whole hole": 533.65}, {"member": "cell 4, site 170, O 170 (In2)", "note": "Its form leaves a lasting rearrangement of the film. Its form lies over another that a wider search found at its site.", "r²SCAN, whole hole": 532.79, "r²SCAN, half a hole": 532.76, "LAK, whole hole": 532.86}, {"member": "cell 5, site 167, O 117 (In3)", "note": "Its form lies over another that a wider search found at its site.", "r²SCAN, whole hole": 532.49, "r²SCAN, half a hole": 532.43, "LAK, whole hole": 532.53}, {"member": "cell 5, site 167, from a later search, O 108 (InZn)", "r²SCAN, whole hole": 532.89, "r²SCAN, half a hole": 532.94, "LAK, whole hole": 532.96}, {"member": "cell 5, site 176, O 90 (In2)", "note": "Its form leaves a lasting rearrangement of the film.", "r²SCAN, whole hole": 532.87, "r²SCAN, half a hole": 532.88, "LAK, whole hole": 532.92}, {"member": "cell 5, site 78, O 77 (In3)", "r²SCAN, whole hole": 533.72, "r²SCAN, half a hole": 533.96, "LAK, whole hole": 533.63}, {"member": "cell 5, site 95, O 171 (In3)", "note": "Its form leaves a lasting rearrangement of the film. Its form lies over another that a wider search found at its site.", "r²SCAN, whole hole": 533.37, "r²SCAN, half a hole": 533.3, "LAK, whole hole": 533.46}, {"member": "cell 6, site 122, O 106 (In2Zn)", "r²SCAN, whole hole": 533.24, "r²SCAN, half a hole": 533.68, "LAK, whole hole": 533.07}, {"member": "cell 6, site 125, O 169 (InGa)", "note": "Its form leaves a lasting rearrangement of the film.", "r²SCAN, whole hole": 533.74, "r²SCAN, half a hole": 533.87, "LAK, whole hole": 533.8}, {"member": "cell 6, site 133, O 112 (In3)", "note": "Its form lies over another that a wider search found at its site.", "r²SCAN, whole hole": 533.38, "r²SCAN, half a hole": 533.38, "LAK, whole hole": 533.42}, {"member": "cell 6, site 79, O 126 (In3)", "note": "Its form leaves a lasting rearrangement of the film.", "r²SCAN, whole hole": 533.16, "r²SCAN, half a hole": 533.14, "LAK, whole hole": 533.21}, {"member": "cell 7, site 116, O 84 (In2Zn)", "note": "Its form leaves a lasting rearrangement of the film. Its form relaxes to another structure in HSE06.", "r²SCAN, whole hole": 533.36, "r²SCAN, half a hole": 533.28, "LAK, whole hole": 533.4}, {"member": "cell 7, site 121, O 84 (In2Zn)", "r²SCAN, whole hole": 533.34, "r²SCAN, half a hole": 533.25, "LAK, whole hole": 533.39}, {"member": "cell 7, site 128, O 143 (In2)", "note": "Its form leaves a lasting rearrangement of the film.", "r²SCAN, whole hole": 533.09, "r²SCAN, half a hole": 533.33, "LAK, whole hole": 533.03}, {"note": "Its form relaxes to another structure in HSE06.", "r²SCAN, half a hole": 533.64, "LAK, whole hole": 533.57}]}, {"quantity": "the mean energy of a hydroxyl's O at charge +1, in eV", "methods_and_checks": ["Plane-wave PAW DFT in VASP 6.6.1, with the potentials In_d, Ga_d_GW, Zn, O and H, at 450 eV, in a periodic amorphous cell of about 72 metal atoms, made self-consistent at the one k-point (¼, ¼, ¼). Each run begins with a rough one in PBEsol, which in a charged cell gives a BRMIX warning, as it starts from neutral atoms. Every run is a single point at a structure that r²SCAN relaxed in our DFT code, in a cell that a learned potential had quenched. A defect's structure is a minimum from a search about one site. It needn't be the lowest there, nor its charge the stable one. The cell has one defect for about 100 O, and a uniform background cancels any charge. Its O are matched to the perfect film's by the least movement, which also names any vacant site, and a distance from the defect is from the nearest of that site and its H. The O K edge is the absorption of X-rays by one O's 1s electron, in the dipole approximation, as the mean of three polarisations. The cell is made self-consistent, without spin, with a whole 1s electron or half of one taken from that O and from the cell, in the meta-GGA r²SCAN or LAK. With that density held, the empty levels are found at four special k-points. A line's energy is its level, plus the cost in total energy of the whole hole in the same functional, plus one constant for each method, which puts crystalline ZnO's highest peak at 537.6 eV, the median of seven published spectra, which span 1.1 eV. Lines are Gaussians, 1 eV wide at half height, and there are no vibrations or excitations of a second electron. Everything is for 528 to 548 eV. The edge is where the cross-section first reaches 0.25 Mb, the mean energy is weighted by it, and a peak is a maximum that stands out by 3% of the highest. An initial-state shift is the depth of r²SCAN's 1s level with no hole, less the mean in the perfect cell. For that, the levels of the half of the atoms that lie furthest from the defect are aligned with the perfect cell's. The O is the hydroxyl's, or at a vacancy the one within 4 Å whose level the vacancy changes most, up or down. It's compared with the O at the same site of the perfect film. A film's spectrum would be the mean over all its O. The initial-state shifts aren't corrected for the charged defect's periodic images or background. In, Ga and Zn count as bonded to O within 2.65, 2.35 and 2.5 Å, and to H within 2.45, 2.2 and 2.25, and H to O within 1.3. At three sites in r²SCAN with a whole hole, a 3×3×3 mesh in place of the four k-points changed the cross-section by 1% on average, and moved the edge and peaks by at most 0.1 eV, though a faint peak can come or go. No larger cell was tried, and no second code has repeated a spectrum. Six measured peaks of crystalline β-Ga₂O₃, In₂O₃ and Mg(OH)₂ were compared with our nearest ones. On the scale that we had fixed beforehand, from the highest peaks of ZnO and MgO, r²SCAN's with a whole hole were 1.0 eV off on average, or 30% of the peaks' spacing, which misses our bar of 15%. That matched different peaks of MgO, so after seeing the spectra we set the scale here on ZnO alone. On it the miss is 0.5 eV (15%) with a whole hole in either functional, which is no fresh test. Half a hole does as well on the oxides, but gives no separate first peak in the hydroxide. The heights weren't checked, and we found no measured spectrum of a film like these or of a defect."], "members": [{"member": "cell 1, site 130, O 118 (In2Zn)", "r²SCAN, whole hole": 539.06, "r²SCAN, half a hole": 539.72, "LAK, whole hole": 539.04}, {"member": "cell 1, site 137, O 106 (In2)", "note": "Its form leaves a lasting rearrangement of the film.", "r²SCAN, whole hole": 539.64, "r²SCAN, half a hole": 540.23, "LAK, whole hole": 539.65}, {"member": "cell 1, site 141, O 171 (In3)", "r²SCAN, whole hole": 538.92, "r²SCAN, half a hole": 539.49, "LAK, whole hole": 538.91}, {"member": "cell 2, site 141, O 97 (In2)", "note": "Its form leaves a lasting rearrangement of the film.", "r²SCAN, whole hole": 539.13, "r²SCAN, half a hole": 539.78, "LAK, whole hole": 539.13}, {"note": "Its form leaves a lasting rearrangement of the film."}, {"member": "cell 2, site 77, O 77 (In2Zn)", "r²SCAN, whole hole": 539.31, "r²SCAN, half a hole": 539.93, "LAK, whole hole": 539.33}, {"member": "cell 2, site 94, O 94 (In3)", "r²SCAN, whole hole": 538.8, "r²SCAN, half a hole": 539.47, "LAK, whole hole": 538.74}, {"member": "cell 3, site 114, O 134 (In3)", "note": "Its form leaves a lasting rearrangement of the film. Its form relaxes to another structure in HSE06.", "r²SCAN, whole hole": 539.77, "r²SCAN, half a hole": 540.35, "LAK, whole hole": 539.82}, {"member": "cell 3, site 150, O 82 (In2Zn)", "r²SCAN, whole hole": 539.3, "r²SCAN, half a hole": 539.88, "LAK, whole hole": 539.34}, {"member": "cell 3, site 85, O 85 (In3)", "r²SCAN, whole hole": 538.9, "r²SCAN, half a hole": 539.56, "LAK, whole hole": 538.89}, {"member": "cell 3, site 87, O 132 (In3)", "r²SCAN, whole hole": 539.59, "r²SCAN, half a hole": 540.12, "LAK, whole hole": 539.64}, {"member": "cell 4, site 117, O 151 (In2Zn)", "r²SCAN, whole hole": 539.09, "r²SCAN, half a hole": 539.8, "LAK, whole hole": 539.07}, {"member": "cell 4, site 123, O 121 (In3)", "r²SCAN, whole hole": 539.62, "r²SCAN, half a hole": 540.13, "LAK, whole hole": 539.63}, {"member": "cell 4, site 130, O 142 (In2)", "r²SCAN, whole hole": 539.11, "r²SCAN, half a hole": 539.77, "LAK, whole hole": 539.08}, {"member": "cell 4, site 170, O 170 (In2)", "note": "Its form leaves a lasting rearrangement of the film. Its form lies over another that a wider search found at its site.", "r²SCAN, whole hole": 539.35, "r²SCAN, half a hole": 539.92, "LAK, whole hole": 539.35}, {"member": "cell 5, site 167, O 117 (In3)", "note": "Its form lies over another that a wider search found at its site.", "r²SCAN, whole hole": 539.94, "r²SCAN, half a hole": 540.44, "LAK, whole hole": 539.98}, {"member": "cell 5, site 167, from a later search, O 108 (InZn)", "r²SCAN, whole hole": 539.91, "r²SCAN, half a hole": 540.45, "LAK, whole hole": 539.9}, {"member": "cell 5, site 176, O 90 (In2)", "note": "Its form leaves a lasting rearrangement of the film.", "r²SCAN, whole hole": 538.95, "r²SCAN, half a hole": 539.62, "LAK, whole hole": 538.91}, {"member": "cell 5, site 78, O 77 (In3)", "r²SCAN, whole hole": 539.42, "r²SCAN, half a hole": 540.09, "LAK, whole hole": 539.37}, {"member": "cell 5, site 95, O 171 (In3)", "note": "Its form leaves a lasting rearrangement of the film. Its form lies over another that a wider search found at its site.", "r²SCAN, whole hole": 539.42, "r²SCAN, half a hole": 540.04, "LAK, whole hole": 539.43}, {"member": "cell 6, site 122, O 106 (In2Zn)", "r²SCAN, whole hole": 539.16, "r²SCAN, half a hole": 539.88, "LAK, whole hole": 539.08}, {"member": "cell 6, site 125, O 169 (InGa)", "note": "Its form leaves a lasting rearrangement of the film.", "r²SCAN, whole hole": 539.31, "r²SCAN, half a hole": 540.01, "LAK, whole hole": 539.34}, {"member": "cell 6, site 133, O 112 (In3)", "note": "Its form lies over another that a wider search found at its site.", "r²SCAN, whole hole": 539.42, "r²SCAN, half a hole": 540.05, "LAK, whole hole": 539.44}, {"member": "cell 6, site 79, O 126 (In3)", "note": "Its form leaves a lasting rearrangement of the film.", "r²SCAN, whole hole": 539.25, "r²SCAN, half a hole": 539.9, "LAK, whole hole": 539.25}, {"member": "cell 7, site 116, O 84 (In2Zn)", "note": "Its form leaves a lasting rearrangement of the film. Its form relaxes to another structure in HSE06.", "r²SCAN, whole hole": 539.35, "r²SCAN, half a hole": 540.06, "LAK, whole hole": 539.37}, {"member": "cell 7, site 121, O 84 (In2Zn)", "r²SCAN, whole hole": 539.38, "r²SCAN, half a hole": 540.08, "LAK, whole hole": 539.4}, {"member": "cell 7, site 128, O 143 (In2)", "note": "Its form leaves a lasting rearrangement of the film.", "r²SCAN, whole hole": 539.08, "r²SCAN, half a hole": 539.67, "LAK, whole hole": 538.99}, {"note": "Its form relaxes to another structure in HSE06.", "r²SCAN, whole hole": 539.1, "r²SCAN, half a hole": 539.69, "LAK, whole hole": 539.05}]}, {"quantity": "the change from the perfect film in the edge of a hydroxyl's O at charge +1, in eV", "methods_and_checks": ["Plane-wave PAW DFT in VASP 6.6.1, with the potentials In_d, Ga_d_GW, Zn, O and H, at 450 eV, in a periodic amorphous cell of about 72 metal atoms, made self-consistent at the one k-point (¼, ¼, ¼). Each run begins with a rough one in PBEsol, which in a charged cell gives a BRMIX warning, as it starts from neutral atoms. Every run is a single point at a structure that r²SCAN relaxed in our DFT code, in a cell that a learned potential had quenched. A defect's structure is a minimum from a search about one site. It needn't be the lowest there, nor its charge the stable one. The cell has one defect for about 100 O, and a uniform background cancels any charge. Its O are matched to the perfect film's by the least movement, which also names any vacant site, and a distance from the defect is from the nearest of that site and its H. The O K edge is the absorption of X-rays by one O's 1s electron, in the dipole approximation, as the mean of three polarisations. The cell is made self-consistent, without spin, with a whole 1s electron or half of one taken from that O and from the cell, in the meta-GGA r²SCAN or LAK. With that density held, the empty levels are found at four special k-points. A line's energy is its level, plus the cost in total energy of the whole hole in the same functional, plus one constant for each method, which puts crystalline ZnO's highest peak at 537.6 eV, the median of seven published spectra, which span 1.1 eV. Lines are Gaussians, 1 eV wide at half height, and there are no vibrations or excitations of a second electron. Everything is for 528 to 548 eV. The edge is where the cross-section first reaches 0.25 Mb, the mean energy is weighted by it, and a peak is a maximum that stands out by 3% of the highest. An initial-state shift is the depth of r²SCAN's 1s level with no hole, less the mean in the perfect cell. For that, the levels of the half of the atoms that lie furthest from the defect are aligned with the perfect cell's. The O is the hydroxyl's, or at a vacancy the one within 4 Å whose level the vacancy changes most, up or down. It's compared with the O at the same site of the perfect film. A film's spectrum would be the mean over all its O. The initial-state shifts aren't corrected for the charged defect's periodic images or background. In, Ga and Zn count as bonded to O within 2.65, 2.35 and 2.5 Å, and to H within 2.45, 2.2 and 2.25, and H to O within 1.3. At three sites in r²SCAN with a whole hole, a 3×3×3 mesh in place of the four k-points changed the cross-section by 1% on average, and moved the edge and peaks by at most 0.1 eV, though a faint peak can come or go. No larger cell was tried, and no second code has repeated a spectrum. Six measured peaks of crystalline β-Ga₂O₃, In₂O₃ and Mg(OH)₂ were compared with our nearest ones. On the scale that we had fixed beforehand, from the highest peaks of ZnO and MgO, r²SCAN's with a whole hole were 1.0 eV off on average, or 30% of the peaks' spacing, which misses our bar of 15%. That matched different peaks of MgO, so after seeing the spectra we set the scale here on ZnO alone. On it the miss is 0.5 eV (15%) with a whole hole in either functional, which is no fresh test. Half a hole does as well on the oxides, but gives no separate first peak in the hydroxide. The heights weren't checked, and we found no measured spectrum of a film like these or of a defect."], "members": [{"member": "cell 1, site 130, O 118 (In2Zn)", "r²SCAN, whole hole": 2.41, "r²SCAN, half a hole": 2.52, "LAK, whole hole": 2.49}, {"member": "cell 1, site 137, O 106 (In2)", "note": "Its form leaves a lasting rearrangement of the film.", "r²SCAN, whole hole": 2.0, "r²SCAN, half a hole": 2.21, "LAK, whole hole": 2.15}, {"member": "cell 1, site 141, O 171 (In3)", "r²SCAN, whole hole": 2.16, "r²SCAN, half a hole": 2.45}, {"member": "cell 2, site 141, O 97 (In2)", "note": "Its form leaves a lasting rearrangement of the film.", "r²SCAN, whole hole": 1.95, "r²SCAN, half a hole": 2.12, "LAK, whole hole": 2.09}, {"note": "Its form leaves a lasting rearrangement of the film."}, {"member": "cell 2, site 77, O 77 (In2Zn)", "r²SCAN, whole hole": 1.64, "r²SCAN, half a hole": 1.71, "LAK, whole hole": 1.76}, {"member": "cell 2, site 94, O 94 (In3)", "r²SCAN, whole hole": 2.37, "r²SCAN, half a hole": 2.59, "LAK, whole hole": 2.35}, {"member": "cell 3, site 114, O 134 (In3)", "note": "Its form leaves a lasting rearrangement of the film. Its form relaxes to another structure in HSE06.", "r²SCAN, whole hole": 1.07, "r²SCAN, half a hole": 1.17, "LAK, whole hole": 1.19}, {"member": "cell 3, site 150, O 82 (In2Zn)", "r²SCAN, whole hole": 2.35, "r²SCAN, half a hole": 2.51, "LAK, whole hole": 2.49}, {"member": "cell 3, site 85, O 85 (In3)", "r²SCAN, whole hole": 1.87, "r²SCAN, half a hole": 2.19, "LAK, whole hole": 1.91}, {"member": "cell 3, site 87, O 132 (In3)", "r²SCAN, whole hole": 1.9, "r²SCAN, half a hole": 1.93, "LAK, whole hole": 2.04}, {"member": "cell 4, site 117, O 151 (In2Zn)", "r²SCAN, whole hole": 2.32, "r²SCAN, half a hole": 2.43, "LAK, whole hole": 2.41}, {"member": "cell 4, site 123, O 121 (In3)", "r²SCAN, whole hole": 2.12, "r²SCAN, half a hole": 2.19, "LAK, whole hole": 2.23}, {"member": "cell 4, site 130, O 142 (In2)", "r²SCAN, whole hole": 2.41, "r²SCAN, half a hole": 2.58, "LAK, whole hole": 2.48}, {"member": "cell 4, site 170, O 170 (In2)", "note": "Its form leaves a lasting rearrangement of the film. Its form lies over another that a wider search found at its site.", "r²SCAN, whole hole": 2.21, "r²SCAN, half a hole": 2.35, "LAK, whole hole": 2.39}, {"member": "cell 5, site 167, O 117 (In3)", "note": "Its form lies over another that a wider search found at its site.", "r²SCAN, whole hole": 1.73, "r²SCAN, half a hole": 1.75, "LAK, whole hole": 1.85}, {"member": "cell 5, site 167, from a later search, O 108 (InZn)", "r²SCAN, whole hole": 2.08, "r²SCAN, half a hole": 2.28, "LAK, whole hole": 2.21}, {"member": "cell 5, site 176, O 90 (In2)", "note": "Its form leaves a lasting rearrangement of the film.", "r²SCAN, whole hole": 1.32, "r²SCAN, half a hole": 1.43, "LAK, whole hole": 1.43}, {"member": "cell 5, site 78, O 77 (In3)", "r²SCAN, whole hole": 2.36, "r²SCAN, half a hole": 2.69, "LAK, whole hole": 2.27}, {"member": "cell 5, site 95, O 171 (In3)", "note": "Its form leaves a lasting rearrangement of the film. Its form lies over another that a wider search found at its site.", "r²SCAN, whole hole": 1.64, "r²SCAN, half a hole": 1.72, "LAK, whole hole": 1.75}, {"member": "cell 6, site 122, O 106 (In2Zn)", "r²SCAN, whole hole": 1.95, "r²SCAN, half a hole": 2.57, "LAK, whole hole": 1.84}, {"member": "cell 6, site 125, O 169 (InGa)", "note": "Its form leaves a lasting rearrangement of the film.", "r²SCAN, whole hole": 2.25, "r²SCAN, half a hole": 2.52, "LAK, whole hole": 2.34}, {"member": "cell 6, site 133, O 112 (In3)", "note": "Its form lies over another that a wider search found at its site.", "r²SCAN, whole hole": 2.25, "r²SCAN, half a hole": 2.39, "LAK, whole hole": 2.41}, {"member": "cell 6, site 79, O 126 (In3)", "note": "Its form leaves a lasting rearrangement of the film.", "r²SCAN, whole hole": 1.67, "r²SCAN, half a hole": 1.82, "LAK, whole hole": 1.79}, {"member": "cell 7, site 116, O 84 (In2Zn)", "note": "Its form leaves a lasting rearrangement of the film. Its form relaxes to another structure in HSE06.", "r²SCAN, whole hole": 2.11, "r²SCAN, half a hole": 2.27, "LAK, whole hole": 2.22}, {"member": "cell 7, site 121, O 84 (In2Zn)", "r²SCAN, whole hole": 2.08, "LAK, whole hole": 2.21}, {"member": "cell 7, site 128, O 143 (In2)", "note": "Its form leaves a lasting rearrangement of the film.", "r²SCAN, whole hole": 1.29, "r²SCAN, half a hole": 1.55, "LAK, whole hole": 1.26}, {"note": "Its form relaxes to another structure in HSE06.", "r²SCAN, whole hole": 2.37, "r²SCAN, half a hole": 2.59, "LAK, whole hole": 2.37}]}, {"quantity": "the change from the perfect film in the mean energy of a hydroxyl's O at charge +1, in eV", "methods_and_checks": ["Plane-wave PAW DFT in VASP 6.6.1, with the potentials In_d, Ga_d_GW, Zn, O and H, at 450 eV, in a periodic amorphous cell of about 72 metal atoms, made self-consistent at the one k-point (¼, ¼, ¼). Each run begins with a rough one in PBEsol, which in a charged cell gives a BRMIX warning, as it starts from neutral atoms. Every run is a single point at a structure that r²SCAN relaxed in our DFT code, in a cell that a learned potential had quenched. A defect's structure is a minimum from a search about one site. It needn't be the lowest there, nor its charge the stable one. The cell has one defect for about 100 O, and a uniform background cancels any charge. Its O are matched to the perfect film's by the least movement, which also names any vacant site, and a distance from the defect is from the nearest of that site and its H. The O K edge is the absorption of X-rays by one O's 1s electron, in the dipole approximation, as the mean of three polarisations. The cell is made self-consistent, without spin, with a whole 1s electron or half of one taken from that O and from the cell, in the meta-GGA r²SCAN or LAK. With that density held, the empty levels are found at four special k-points. A line's energy is its level, plus the cost in total energy of the whole hole in the same functional, plus one constant for each method, which puts crystalline ZnO's highest peak at 537.6 eV, the median of seven published spectra, which span 1.1 eV. Lines are Gaussians, 1 eV wide at half height, and there are no vibrations or excitations of a second electron. Everything is for 528 to 548 eV. The edge is where the cross-section first reaches 0.25 Mb, the mean energy is weighted by it, and a peak is a maximum that stands out by 3% of the highest. An initial-state shift is the depth of r²SCAN's 1s level with no hole, less the mean in the perfect cell. For that, the levels of the half of the atoms that lie furthest from the defect are aligned with the perfect cell's. The O is the hydroxyl's, or at a vacancy the one within 4 Å whose level the vacancy changes most, up or down. It's compared with the O at the same site of the perfect film. A film's spectrum would be the mean over all its O. The initial-state shifts aren't corrected for the charged defect's periodic images or background. In, Ga and Zn count as bonded to O within 2.65, 2.35 and 2.5 Å, and to H within 2.45, 2.2 and 2.25, and H to O within 1.3. At three sites in r²SCAN with a whole hole, a 3×3×3 mesh in place of the four k-points changed the cross-section by 1% on average, and moved the edge and peaks by at most 0.1 eV, though a faint peak can come or go. No larger cell was tried, and no second code has repeated a spectrum. Six measured peaks of crystalline β-Ga₂O₃, In₂O₃ and Mg(OH)₂ were compared with our nearest ones. On the scale that we had fixed beforehand, from the highest peaks of ZnO and MgO, r²SCAN's with a whole hole were 1.0 eV off on average, or 30% of the peaks' spacing, which misses our bar of 15%. That matched different peaks of MgO, so after seeing the spectra we set the scale here on ZnO alone. On it the miss is 0.5 eV (15%) with a whole hole in either functional, which is no fresh test. Half a hole does as well on the oxides, but gives no separate first peak in the hydroxide. The heights weren't checked, and we found no measured spectrum of a film like these or of a defect."], "members": [{"member": "cell 1, site 130, O 118 (In2Zn)", "r²SCAN, whole hole": 0.87, "r²SCAN, half a hole": 1.38, "LAK, whole hole": 0.88}, {"member": "cell 1, site 137, O 106 (In2)", "note": "Its form leaves a lasting rearrangement of the film.", "r²SCAN, half a hole": 1.51, "LAK, whole hole": 1.05}, {"member": "cell 1, site 141, O 171 (In3)", "r²SCAN, whole hole": 0.74, "r²SCAN, half a hole": 1.2, "LAK, whole hole": 0.72}, {"member": "cell 2, site 141, O 97 (In2)", "note": "Its form leaves a lasting rearrangement of the film.", "r²SCAN, whole hole": 1.2, "r²SCAN, half a hole": 1.91, "LAK, whole hole": 1.21}, {"note": "Its form leaves a lasting rearrangement of the film."}, {"member": "cell 2, site 77, O 77 (In2Zn)", "r²SCAN, whole hole": 0.99, "r²SCAN, half a hole": 1.4}, {"member": "cell 2, site 94, O 94 (In3)", "r²SCAN, whole hole": 0.89, "r²SCAN, half a hole": 1.42, "LAK, whole hole": 0.87}, {"member": "cell 3, site 114, O 134 (In3)", "note": "Its form leaves a lasting rearrangement of the film. Its form relaxes to another structure in HSE06.", "r²SCAN, whole hole": 0.84, "r²SCAN, half a hole": 1.17, "LAK, whole hole": 0.86}, {"member": "cell 3, site 150, O 82 (In2Zn)", "r²SCAN, whole hole": 1.06, "r²SCAN, half a hole": 1.53, "LAK, whole hole": 1.1}, {"member": "cell 3, site 85, O 85 (In3)", "r²SCAN, whole hole": 1.0, "r²SCAN, half a hole": 1.48, "LAK, whole hole": 1.0}, {"member": "cell 3, site 87, O 132 (In3)", "r²SCAN, whole hole": 1.3, "r²SCAN, half a hole": 1.69, "LAK, whole hole": 1.36}, {"member": "cell 4, site 117, O 151 (In2Zn)", "r²SCAN, whole hole": 0.57, "r²SCAN, half a hole": 1.16, "LAK, whole hole": 0.63}, {"member": "cell 4, site 123, O 121 (In3)", "r²SCAN, whole hole": 1.22, "r²SCAN, half a hole": 1.69, "LAK, whole hole": 1.26}, {"member": "cell 4, site 130, O 142 (In2)", "r²SCAN, whole hole": 0.82, "r²SCAN, half a hole": 1.42, "LAK, whole hole": 0.8}, {"member": "cell 4, site 170, O 170 (In2)", "note": "Its form leaves a lasting rearrangement of the film. Its form lies over another that a wider search found at its site.", "r²SCAN, whole hole": 1.06, "r²SCAN, half a hole": 1.64, "LAK, whole hole": 1.09}, {"member": "cell 5, site 167, O 117 (In3)", "note": "Its form lies over another that a wider search found at its site.", "r²SCAN, whole hole": 1.24, "r²SCAN, half a hole": 1.67, "LAK, whole hole": 1.28}, {"member": "cell 5, site 167, from a later search, O 108 (InZn)", "r²SCAN, whole hole": 1.58, "r²SCAN, half a hole": 2.05, "LAK, whole hole": 1.61}, {"member": "cell 5, site 176, O 90 (In2)", "note": "Its form leaves a lasting rearrangement of the film.", "r²SCAN, whole hole": 0.74, "r²SCAN, half a hole": 1.18, "LAK, whole hole": 0.74}, {"member": "cell 5, site 78, O 77 (In3)", "r²SCAN, whole hole": 0.95, "r²SCAN, half a hole": 1.48, "LAK, whole hole": 0.92}, {"member": "cell 5, site 95, O 171 (In3)", "note": "Its form leaves a lasting rearrangement of the film. Its form lies over another that a wider search found at its site.", "r²SCAN, whole hole": 1.17, "r²SCAN, half a hole": 1.62, "LAK, whole hole": 1.18}, {"member": "cell 6, site 122, O 106 (In2Zn)", "r²SCAN, whole hole": 0.97, "r²SCAN, half a hole": 1.55, "LAK, whole hole": 0.95}, {"member": "cell 6, site 125, O 169 (InGa)", "note": "Its form leaves a lasting rearrangement of the film.", "r²SCAN, whole hole": 0.9, "r²SCAN, half a hole": 1.45, "LAK, whole hole": 0.94}, {"member": "cell 6, site 133, O 112 (In3)", "note": "Its form lies over another that a wider search found at its site.", "r²SCAN, whole hole": 1.27, "r²SCAN, half a hole": 1.77, "LAK, whole hole": 1.3}, {"member": "cell 6, site 79, O 126 (In3)", "note": "Its form leaves a lasting rearrangement of the film.", "r²SCAN, whole hole": 0.77, "r²SCAN, half a hole": 1.21, "LAK, whole hole": 0.76}, {"member": "cell 7, site 116, O 84 (In2Zn)", "note": "Its form leaves a lasting rearrangement of the film. Its form relaxes to another structure in HSE06.", "r²SCAN, whole hole": 1.09, "r²SCAN, half a hole": 1.64, "LAK, whole hole": 1.12}, {"member": "cell 7, site 121, O 84 (In2Zn)", "r²SCAN, whole hole": 1.11, "r²SCAN, half a hole": 1.66, "LAK, whole hole": 1.15}, {"member": "cell 7, site 128, O 143 (In2)", "note": "Its form leaves a lasting rearrangement of the film.", "r²SCAN, whole hole": 1.08, "r²SCAN, half a hole": 1.4, "LAK, whole hole": 1.05}, {"note": "Its form relaxes to another structure in HSE06.", "r²SCAN, whole hole": 0.82, "r²SCAN, half a hole": 1.28, "LAK, whole hole": 0.78}]}]}